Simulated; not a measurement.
{"formula": "C10H8CoN2S2", "space_group": "C2/c", "property": "surface energy and band edges", "of": {"face": "(1 1 -1)", "termination": "H (out of CoH), with C at 0.94 Å, N at 1.19 Å, H (out of CH) at 1.55 Å, C at 1.82 Å, half a plane of C at 2.36 Å, H at 2.53 Å, C (out of CH) at 3.07 Å, C at 3.30 Å, C4H4S2 at 4.22 Å, CN at 4.45 Å, H at 4.57 Å, Co (out of CoH) at 4.72 Å and CoH at 6.25 Å beneath it as cut"}, "method": {"name": "r²SCAN+rVV10 on a slab, with HSE06 for the band edges that are marked so", "program": "dft", "known_error": "Magnets with a gap are untested, and on ten faces of other crystals ionisation energies were on average 0.8 eV too low in r²SCAN and 0.4 eV off in HSE06, and up to 1.7 and 1.1 too low."}, "notes": ["The slab was started in the crystal's magnetic order, and no other was tried at the face.", "The band edges are the crystal's own, and leave out the face's states in the gap.", "Layers, chains or molecules can stay where the learned potential left them, with forces under the limit, so the outer atoms' moves are unsure.", "The moments are sizes, for each element's outermost atoms, however deep those lie. Each is within a sphere whose radius is about 0.4 of its atom's shortest bond, so a change in that bond at the face changes the value by that alone.", "The cut isn't flat, but goes round some atoms.", "The cut breaks 2.3 N–Co (2.00 Å) bonds per nm², for the two new faces together.", "The slab's atoms weren't shaken in DFT, so any distortion that orders the orbitals at the face may have been missed. In our tests with a U on six faces whose ions have a choice of orbitals, shaking lowered two surface energies, by 12 and 23%.", "The slab is bare and stoichiometric. A learned potential (PET-OMat) chose its cut and starting positions, from which r²SCAN+rVV10 relaxed it, with its middle held. A reconstruction may have been missed.", "The remaining notes are on the crystal's structure and ground state.", "Without a U, the gap in r²SCAN+rVV10 of a compound with moments on an open d shell can be several times too narrow.", "r²SCAN+rVV10 can choose the wrong magnetic order, or give one to a crystal that really has none."], "caution": "Some of these results are doubtful; see the notes after them.", "values": {"surface_energy_J_per_m2": 0.41, "ionisation_energy_eV": 5.82, "electron_affinity_eV": 4.21, "ionisation_energy_hse06_eV": 6.64, "electron_affinity_hse06_eV": 3.42, "gap_at_face_eV": 0.68, "filled_surface_states_above_valence_top_eV": 0.33, "empty_surface_states_below_conduction_bottom_eV": 0.59, "tensile_surface_stress_averaged_over_directions_N_per_m": 0.1, "outer_atoms_move_out_from_slab_middle_A": {"H": {"least": -1.43, "greatest": -1.31}}, "moment_within_spheres_of_topmost_atoms_μB": {"Co": 2.2}, "their_moment_within_spheres_in_the_crystal_μB": {"Co": 2.27}}, "structure": {"cell": {"a": 10.443, "b": 10.743, "c": 9.808, "beta": 99.33}, "sites": [["N", "8f", 0.1449, -0.0103, 0.3195], ["H", "8f", 0.0927, 0.4703, 0.4362], ["H", "8f", 0.078, 0.1116, 0.1603], ["H", "8f", 0.2472, 0.2365, 0.7812], ["H", "8f", 0.228, 0.1149, 0.9884], ["Co", "4e", 0, 0.872, 0.25], ["C", "8f", 0.1499, 0.3406, 0.6048], ["C", "8f", 0.1629, 0.4484, 0.527], ["C", "8f", 0.1539, 0.0954, 0.2479], ["C", "8f", 0.2476, 0.3196, 0.7188], ["C", "8f", 0.2361, -0.0295, 0.4314], ["S", "8f", -0.0193, 0.2408, 0.9388]], "relaxed_in": "r²SCAN+rVV10", "starting_structure": "a measured one from the Crystallography Open Database", "slab": {"atoms": 276, "thickness_A": 18.8, "surface_cell": {"a": 13.12, "b": 14.98, "gamma": 61.9}}}, "ground_state": {"method": "r²SCAN+rVV10", "program": "dft", "energy_above_hull_meV_per_atom": 228, "magnetic_order": "antiferromagnetic"}, "notes_on_the_results": {"notes": ["Relaxing moves H atoms by up to 2.5 Å, so the values are of a face that has rearranged, and may no longer end as it was cut.", "The remaining notes are on the crystal's structure and ground state.", "The crystal's relaxation moved far from the starting structure.", "Its volume ends 10% smaller and its cell's c ends 15% shorter than in the measured structure from which it began. The calculation leaves out thermal and zero-point expansion."]}, "run_times": {"this_property": ["The learned potential PET-OMat, first guess at the structure, which DFT may not use (92 atoms): 22 s on 4 vCPUs (AMD EPYC).", "The learned potential PET-OMat, screening and relaxations of candidate slabs, 6 runs: from 13 s (at most 96 atoms) to 17 min (at most 200 atoms, 6 faces) on 16 vCPUs, summing to 39 min.", "r²SCAN+rVV10 relaxation in a fixed cell, 8 runs (spin-polarised, cell with vacuum): from 6.2 min (184 atoms, 4 k-points, 11 steps) to 19 min (276 atoms, 4 k-points, 14 steps) on 16 vCPUs (Intel Xeon), summing to 92 min.", "r²SCAN+rVV10 single point, 15 runs (spin-polarised): from 33 s (92 atoms, 12 k-points) to 10 min (276 atoms, 6 k-points, cell with vacuum) on 16 vCPUs (Intel Xeon), summing to 67 min.", "r²SCAN+rVV10 single point with band energies, 5 runs (spin-polarised): from 17 s (92 atoms, 8 k-points, bands at 1 k-point) to 16 min (276 atoms, 6 k-points, bands at 14 k-points, cell with vacuum) on 16 vCPUs (Intel Xeon), summing to 54 min.", "HSE06 single point with band energies (92 atoms, 6 k-points, bands at 2 k-points, spin-polarised): 1.7 min on 32 vCPUs (AMD EPYC).", "HSE06 single point (184 atoms, 4 k-points, spin-polarised, cell with vacuum): 29 min on 16 vCPUs (Intel Xeon).", "HSE06 single point, 3 runs (184 atoms, 4 k-points, spin-polarised, cell with vacuum): 18 to 21 min each on 32 vCPUs (Intel Xeon), summing to 58 min.", "Together these used 107 vCPU-hours.", "These runs were for 4 cuts of its faces together."]}}